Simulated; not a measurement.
{"formula": "Ga2SnSb", "space_group": "I-42d", "property": "orbital make-up of the electronic states", "method": {"name": "r²SCAN+rVV10, with Löwdin's projections of the states", "program": "our DFT code", "known_error": "In our tests on 61 crystals, our DFT code and VASP agreed within 0.05 eV on a centre and 1 point on a share nine times in ten, but another choice of orbitals often changes a share by 10 to 60% of itself, and typically moves a centre by 0.1 eV, or by 0.3 for an early metal's d and 0.7 for a metal's p."}, "notes": ["Our DFT code projects the states on free atoms' orbitals, made orthogonal by Löwdin's method, and our own script averages over energy, so counts and shares are approximate.", "A shell's centre is the mean energy of the middle 80% of its filled states, over all its element's atoms, and its marks are the means around their 10% and 90% points. Its count includes its share of the bonds, so a formally empty shell has one too.", "Energies are from the Fermi level, and states are counted down to −17 eV. A shell may have gaps between its marks, so its centre is a mean and needn't be a level. Weight in a distant band can pull a mark far out, and the centre too.", "Densities of states are of both spins, and are converged to about 5%, except beside narrow peaks and in dips. Those at the Fermi level are averaged over about 0.1 eV, so beside a steep edge they take in its tail.", "The rest of the states lies in shells that aren't named, such as most elements' outer s, or in no orbital, as between the atoms.", "These states are calculated without spin–orbit coupling, which would split Sb 5p and Sn 5p."], "structure": {"cell": {"a": 6.171, "c": 12.012}, "sites": [["Ga", "8d", 0.2495, 0.25, 0.125], ["Sn", "4a", 0, 0, 0], ["Sb", "4b", 0, 0, 0.5]], "relaxed_in": "r²SCAN+rVV10", "starting_structure": "a calculated one from the Alexandria database"}, "values": {"filled_shells": {"Ga 4s": {"electrons_per_atom": 1.2, "centre_eV": -6.32, "lower_mark_eV": -9.9, "upper_mark_eV": -2.7}, "Ga 4p": {"electrons_per_atom": 2.1, "centre_eV": -3.0, "lower_mark_eV": null, "upper_mark_eV": -0.5}, "Sn 5s": {"electrons_per_atom": 1.3, "centre_eV": -7.14, "lower_mark_eV": -9.0, "upper_mark_eV": -3.4}, "Sn 5p": {"electrons_per_atom": 2.5, "centre_eV": -2.3, "lower_mark_eV": -6.5, "upper_mark_eV": -0.4}, "Sb 5s": {"electrons_per_atom": 1.4, "centre_eV": -9.3, "lower_mark_eV": -10.6, "upper_mark_eV": -4.7}, "Sb 5p": {"electrons_per_atom": 3.3, "centre_eV": -2.68, "lower_mark_eV": -6.2, "upper_mark_eV": -0.7}}, "states_at_the_fermi_level_per_eV_per_atom": 0.52, "mean_states_per_eV_per_atom_in_ranges_from_the_fermi_level": {"−1.5 to 0 eV": 0.58, "−0.3 to 0 eV": 0.46, "0 to 0.3 eV": 0.45, "0 to 1.5 eV": 0.17}, "shares_at_the_fermi_level_percent": {"Sn 5p": 39, "Ga 4p": 39, "Sb 5p": 18, "Ga 4s": 2, "Sb 5s": 1, "Sn 5s": 1, "the rest": 1}, "states_at_the_fermi_level_per_eV_per_atom_of_its_element": {"Ga 4s": 0.022, "Ga 4p": 0.4, "Sn 5s": 0.011, "Sn 5p": 0.81, "Sb 5s": 0.013, "Sb 5p": 0.38}}, "ground_state": {"method": "r²SCAN+rVV10", "program": "our DFT code", "energy_above_hull_meV_per_atom": 100, "magnetic_order": "none"}, "notes_on_the_results": {"notes": ["Part of Ga 4p lies far down, among the s bands, which pull its lower mark down to −8.9 eV, so that isn't given as a value.", "Within 1.5 eV of the Fermi level the density of states, per eV and atom and averaged over about 0.1 eV, is highest (0.84) at −0.95 eV. It stays above half of that from −2.98 to +0.18 eV, which reaches beyond those 1.5 eV. Unaveraged, it is under 0.002, as in a gap or a very light band, from about +1.21 to +1.66 eV."]}, "run_times": {"this_property": ["Our DFT code, r²SCAN+rVV10 single point with density of states (8 atoms, 7×7×7 k-mesh, 12×12×12 k-mesh for the density of states): 37 s on 16 vCPUs (AMD EPYC)."]}}